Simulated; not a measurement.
{"material": "amorphous Ge₁₆Se₅₄S₃₀", "nominal_atomic_percent": {"Ge": 16.0, "S": 30.0, "Se": 54.0}, "how_its_cells_were_made": "A learned potential (a NEP) cooled 6 melts of about 100 atoms (starting temperature 1200 K) at 0.7 K/ps, under 0.3 GPa, and another, PET-MAD, annealed them. VASP, in r²SCAN+rVV10 without spin, then relaxed each glass's atoms and volume at 0 K. The melts were cooled under a load, which was chosen to bring six trial glasses near their measured densities. So fast a quench leaves more disorder than a real glass has, and the composition may really crystallise or unmix.", "cell": "Number 6 of 6. One cell's values scatter about the glass's.", "atoms_in_the_cell": {"Ge": 16, "S": 30, "Se": 54}, "structure": {"method": "A learned potential's quench, last relaxed in r²SCAN+rVV10 by our DFT code.", "cubic_cell_side_angstrom": 14.255, "positions_angstrom": {"Ge": [[3.08, 3.21, 6.37], [0.59, 8.02, 3.93], [0.42, 11.25, 2.31], [13.14, 2.57, 1.76], [8.03, 3.49, 5.13], [1.1, 5.14, 1.73], [5.13, 0.6, 4.99], [11.8, 9.7, 3.47], [1.19, 6.63, 10.3], [9.23, 6.48, 5.78], [9.06, 9.42, 2.03], [3.88, 4.57, 8.88], [10.32, 10.97, 10.43], [11.02, 14.14, 9.45], [0.66, 8.7, 7.51], [1.68, 0.3, 5.42]], "S": [[8.76, 2.15, 10.92], [12.66, 7.85, 4.44], [10.29, 0.87, 11.35], [8.42, 11.04, 11.64], [9.83, 6.68, 3.6], [11.41, 1.28, 7.78], [1.08, 2.46, 5.75], [4.26, 7.51, 3.41], [7.23, 5.5, 5.73], [3.75, 2.39, 8.32], [5.54, 8.56, 7.25], [3.04, 5.37, 6.95], [8.89, 0.82, 0.7], [9.49, 3.94, 10.18], [7.3, 2.36, 6.92], [1.11, 2.9, 1.76], [13.81, 12.13, 0.45], [2.23, 8.12, 9.03], [6.16, 4.56, 11.36], [0.81, 7.26, 12.42], [1.13, 12.0, 8.0], [0.42, 1.7, 11.27], [10.59, 4.9, 11.61], [10.7, 5.0, 6.6], [13.95, 10.59, 8.32], [3.73, 0.0, 10.88], [12.43, 2.81, 8.76], [5.44, 13.81, 3.03], [12.93, 13.22, 10.15], [3.61, 13.89, 6.33]], "Se": [[9.38, 5.56, 13.35], [13.28, 6.14, 9.49], [2.67, 4.88, 10.9], [12.37, 2.18, 13.78], [9.14, 11.85, 13.59], [10.6, 0.51, 3.85], [4.9, 9.38, 2.32], [12.88, 0.68, 3.23], [9.52, 13.48, 2.3], [13.9, 9.13, 12.25], [7.33, 9.17, 6.04], [6.63, 13.99, 12.22], [10.44, 3.43, 5.05], [14.01, 3.38, 12.57], [2.68, 10.53, 11.66], [0.86, 8.97, 1.79], [11.06, 8.76, 9.93], [1.23, 5.73, 4.02], [12.11, 4.61, 2.46], [8.07, 7.28, 2.43], [5.75, 0.73, 10.28], [0.29, 2.34, 9.16], [2.96, 5.93, 0.47], [7.59, 10.74, 0.7], [9.14, 8.25, 7.31], [9.81, 12.3, 8.52], [1.86, 9.23, 5.54], [4.61, 10.49, 7.72], [11.66, 8.4, 12.17], [2.51, 12.12, 2.96], [1.3, 13.27, 13.82], [4.52, 2.84, 4.5], [11.99, 12.05, 11.78], [7.19, 3.07, 2.93], [8.06, 7.33, 12.56], [5.72, 11.28, 9.63], [5.49, 1.03, 13.79], [5.14, 10.55, 4.41], [0.02, 13.5, 6.75], [13.34, 6.93, 7.25], [6.13, 5.21, 9.25], [3.35, 1.28, 12.59], [9.63, 10.36, 4.16], [4.84, 9.82, 11.27], [11.29, 9.3, 1.18], [6.69, 12.22, 3.9], [5.93, 6.32, 12.64], [2.98, 11.68, 13.76], [1.86, 0.12, 3.04], [4.68, 5.85, 2.1], [13.28, 5.79, 0.78], [13.16, 11.51, 4.09], [7.21, 0.3, 6.15], [9.15, 2.75, 1.58]]}}, "density": {"method": "The volume that VASP's r²SCAN+rVV10 gave after the learned potential's quench.", "known_error": "It was about 4% under the measured density in 32 chalcogenide glasses and films.", "g_per_cm3": 3.66}, "thermal_conductivity": {"method": "Calculated by the harmonic theory of Allen and Feldman, in r²SCAN+rVV10 without spin, by our plane-wave PAW DFT code. That relaxed the cell's atoms again at its volume, to 0.003 eV/Å, and found its force constants by perturbation theory, at 300 eV and Γ. They were interpolated to 4×4×4 wavevectors, with the long-ranged forces of the Born charges. A mode's diffusivity sums its couplings to the others by the heat flux, and we gave that sum's delta function a Gaussian's standard deviation of 0.47 meV, which is four spacings of the lower half of the modes. The modes have Bose–Einstein statistics, and the structure is frozen at every temperature. Anharmonicity, the long free paths of sound waves, any electrons' heat and a film's interfaces are left out.", "known_error": "It usually reads low, and it failed its check on changes. For about 35 chalcogenide glasses and films at room temperature, it gave a median of about 0.75 of the measured value, and 0.6 to 1.15 for eight in ten. Most bulk selenides read about 0.7, as did Ge₂Sb₂Te₅, the best-measured film, while one laboratory's films and two Te-rich glasses mostly read high. It followed the changes among bulk Ge–Ga–Se glasses, but among like tellurides it did worse than assuming none. Other temperatures are unchecked, and many such glasses soften or crystallise below 600 K.", "at_300_k_w_per_m_k": 0.127, "along_x_y_and_z_at_300_k_w_per_m_k": [0.124, 0.146, 0.112], "by_temperature_w_per_m_k": {"100 K": 0.116, "150 K": 0.122, "200 K": 0.125, "250 K": 0.126, "300 K": 0.127, "400 K": 0.128, "500 K": 0.129, "600 K": 0.129}}, "dielectric_response": {"method": "Perturbation theory in r²SCAN+rVV10 by our DFT code, on one shifted k-point, with the ions' part from the harmonic modes at Γ. One soft mode can dominate that part in a cell.", "known_error": "These weren't checked against measurements, and defect levels in a quenched cell's gap can inflate them. In 99 chalcogenide cells the electronic constant was a median 6% above that of a method in VASP, and the static one 9%.", "electronic_dielectric_constant": 6.04, "static_dielectric_constant": 7.5, "mean_born_charges_e": {"Ge": 2.46, "S": -0.77, "Se": -0.3}}, "run_times": ["r²SCAN+rVV10 relaxation, perturbation theory with a field and Allen–Feldman sums in our DFT code (100 atoms): 1,042 s on 16 vCPUs (AMD EPYC)."]}